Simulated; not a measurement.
{"formula": "AgAu2SiTe4", "space_group": "I-42m", "property": "optical response and colour of a metal", "method": {"name": "r²SCAN+rVV10", "program": "dft", "known_error": "In our tests on 21 metals, its reflectance near 633 nm missed the measured one by 4 percentage points in the median, but by 19 to 28 in copper, TiN and AuAl₂, and in an earlier test by 38 in VN."}, "notes": ["The spectrum is that of independent particles, without local fields or spin–orbit coupling. The free electrons' damping isn't calculated, but taken as 0.1 eV. The transitions between bands are smeared by 0.1 eV, and their lifetimes, which would smooth peaks and dips, are left out.", "A reflectance is a flat surface's at normal incidence, and the colour is that of its mirror reflection in daylight. They and ε are means over polarisations. The film is free-standing and has that mean ε, and the sunlight is AM1.5G. The sphere is far smaller than the wavelength, and a value for a range is a mean over photon energy.", "r²SCAN+rVV10 puts the filled d bands of Au too high, so any transitions from them begin too low, in a true metal by some tenths of an eV.", "The lowest plasmon is taken as the first energy at which ε₁ rises through zero with an ε₂ under 2, or under 5 if that zero is sharp. The strongest peak of energy loss can lie far higher. Over 8 eV ε₁ often grazes zero, so the plasmon can be many eV wide, and another zero could have counted. Its energy hasn't been tested against measurement."], "structure": {"cell": {"a": 6.218, "c": 12.159}, "sites": [["Ag", "2a", 0, 0, 0], ["Au", "4d", 0, 0.5, 0.25], ["Si", "2b", 0, 0, 0.5], ["Te", "8i", 0.2357, 0.2357, 0.378]], "relaxed_in": "r²SCAN+rVV10", "starting_structure": "a calculated one from the Alexandria database"}, "values": {"unscreened_plasma_energy_of_free_electrons_eV": 2.88, "least_unscreened_plasma_energy_over_polarisations_eV": 2.74, "polarisation_of_plasmon_and_onset": "none, as they are those of the mean ε", "lowest_plasmon_eV": 13.0, "interband_onset_eV": null, "reflectance_percent": {"450 nm": 31, "550 nm": 28, "633 nm": 28, "650 nm": 28}, "permittivity_at_633_nm": {"ε1": 6.3, "ε2": 6.2}, "interband_ε2": {"0.5 eV": 15, "0.75 eV": 14, "1 eV": 6.5, "1.25 eV": 3.6, "1.5 eV": 4.6, "2 eV": 6.0, "3 eV": 8.7, "5 eV": 7.7}, "colour_CIELAB": {"L*": 60, "a*": 1, "b*": -5, "C*": 5}, "sunlight_absorbed_by_an_opaque_piece_percent": 66, "daylight_through_a_10_nm_film_percent": 54, "width_of_hyperbolic_range_eV": 0.0, "absorption_of_a_small_sphere_in_water_um2_per_um3": {"400 to 700 nm": 10, "700 to 1350 nm": 10}, "mean_interband_ε2_from_800_to_2500_nm": 8.3}, "ground_state": {"method": "r²SCAN+rVV10", "program": "dft", "energy_above_hull_meV_per_atom": 76, "magnetic_order": "none"}, "notes_on_the_results": {"notes": ["The free electrons' plasma energy is 2.88 eV (2.9 across c and 2.7 along c). The mean ε₁ first rises through zero at 1.14 eV, but with an ε₂ of 4.5 that is too damped to count as a plasmon. With such a loss a zero counts only if its width is under a fifth of its energy, and this one's width is 0.32 eV. The lowest zero that is sharp, or has little loss, is the plasmon at 13.00 eV.", "Up to 8 eV, the mean ε₂ of the transitions between bands has a local peak of 12 at 4.0 eV. It is already over 1 at 0.3 eV, the lowest energy that is looked at, so no onset is given. A clear window, in which it stays under 1 just above the plasmon, is looked for only where the plasmon lies under 5 eV.", "At 633 nm, depending on the polarisation, it reflects 27% across c and 32% along c, a contrast of 5 points.", "Between 0.5 and 5 eV, a small sphere of it in water absorbs with its most prominent peak at 1.08 eV, where its cross-section for each volume is 19 μm² per μm³ and ε is −0.75 + 4.0i for the polarisation that absorbs most. By 5 eV that cross-section has risen further, to 51. The sphere's plasmon needs ε₁ near −3.5 and a small ε₂.", "From 5.32 eV to 6.36 eV, ε₁ is negative for one polarisation and positive for another, and that is the widest of several such stretches. But to count as hyperbolic it has to be larger in size than ε₂ in both, and no such range is 0.05 eV wide. Within that stretch it comes nearest at 6.10 eV, where ε is −0.85 + 5.6i across c and 0.88 + 5.9i along c."]}, "run_times": {"this_property": ["r²SCAN+rVV10 single point with independent-particle optics (8 atoms, 245 k-points, 127 bands, k·p interpolation between the k-points): 69 s on 4 vCPUs (AMD EPYC)."]}}